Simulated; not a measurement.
{"formula": "KBiO3", "space_group": "Pn-3", "property": "band gap under pressure", "method": {"name": "r²SCAN, from cells of slightly less and more volume with the shape and atoms relaxed, at 0 K", "program": "dft", "known_error": "In our tests of r²SCAN on nine mostly stiff crystals without moments, the gap's dE/d ln V was on average 1.0 eV from the measured one and its dE/dP 7 meV per GPa, though a soft crystal's error per GPa can be many times that."}, "notes": ["The slopes leave out spin–orbit coupling, which can change them.", "The remaining notes are on the crystal's structure and ground state.", "A real form can lie above another if it is made at high pressure or temperature. DFT can also misrank two forms, as r²SCAN puts rutile above anatase, and hcp Co above bcc.", "The gap in r²SCAN is typically 20 to 30% too narrow, by our tests."], "caution": "The crystal's structure or ground state is in some doubt; see the notes after the results.", "values": {"gap_slope_with_pressure_meV_per_GPa": 63.4, "gap_slope_with_log_volume_eV": -4.1, "least_direct_gap_slope_with_log_volume_eV": -4.1, "hydrostatic_bulk_modulus_GPa": 64.7}, "structure": {"origin_choice": 2, "cell": {"a": 10.038}, "sites": [["K", "4b", 0, 0, 0], ["K", "8e", 0.4058, 0.4058, 0.4058], ["Bi", "12g", 0.09, 0.75, 0.25], ["O", "12f", 0.6103, 0.25, 0.25], ["O", "24h", 0.0375, 0.086, 0.747]], "relaxed_in": "r²SCAN", "starting_structure": "a calculated one from the Materials Project"}, "ground_state": {"method": "r²SCAN", "program": "dft", "energy_above_hull_meV_per_atom": 6, "band_gap_eV": 1.17, "band_gap_with_spin_orbit_eV": 1.21, "magnetic_order": "none"}, "notes_on_the_results": {"notes": ["With 2% less and more volume (steps of 0.02 in ln V), and the shape and atoms relaxed, the pressure changes by +1.34 and −1.25 GPa, which is a bulk modulus of 64.7 GPa.", "The r²SCAN gap changes by +82 meV when squeezed and by −82 meV when stretched, so dE/d ln V is −4.10 eV and dE/dP is 63.4 meV per GPa.", "The gap stays direct, so the least direct gap has nearly the same slope.", "The remaining notes are on the crystal's structure and ground state.", "The crystal lies 6 meV per atom above another structure of this formula, one built by analogy with a form of KSbO₃, in space group R-3."]}, "run_times": {"this_property": ["r²SCAN relaxation in a fixed cell, 3 runs (60 atoms, 54 k-points): from 24 s (3 steps) to 39 s (5 steps) on 16 vCPUs (AMD EPYC), summing to 94 s.", "r²SCAN single point with band energies, 3 runs (60 atoms, 3×3×3 k-mesh, bands at 24 k-points): 22 to 23 s each on 16 vCPUs (AMD EPYC), summing to 67 s.", "Together these used 43 vCPU-minutes."]}}